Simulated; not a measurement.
{"formula": "LiSn2As2", "space_group": "R-3m", "property": "relaxed structure and ground state", "method": {"name": "PBE", "program": "dft", "in_general": "The crystal is relaxed with density functional theory in a plane-wave PAW code, using PBE, a GGA functional, with spin. DFT starts from a learned potential's guess (PET-MAD or PET-OMat) where that lies near the starting structure, and from the starting structure too where the guess goes far. A few collinear magnetic orders are tried wherever a moment survives, and the relaxation keeps the starting symmetry unless such an order lowers it. All this is at 0 K, for perfectly ordered crystals, without zero-point energy, spin–orbit coupling, a Hubbard U or long-range dispersion forces.", "caveats": ["The real crystal has Sn in place of some of this Li. This is the ideal LiSn₂As₂."]}, "structure": {"cell": {"a": 4.044, "c": 25.561}, "sites": [["Li", "3a", 0, 0, 0], ["Sn", "6c", 0, 0, 0.2152], ["As", "6c", 0, 0, 0.3963]], "relaxed_in": "PBE", "starting_structure": "a calculated one, made by putting other elements into a structure from the Materials Project or the Crystallography Open Database and relaxing it with the learned potential PET-OMat", "before_relaxation": {"space_group": "R-3m", "cell": {"a": 4.015, "c": 26.041}, "sites": [["Li", "3a", 0, 0, 0], ["Sn", "6c", 0, 0, 0.2144], ["As", "6c", 0, 0, 0.3977]]}}, "values": {"volume_Å3_per_atom": 24.14, "density_g_per_cm3": 5.42, "formation_energy_eV_per_atom": -0.253, "band_gap_eV": 0.0, "magnetic_order": "none"}, "notes_on_the_results": {"notes": ["Relaxed LiSn₂As₂: space group R-3m, 5 atoms in the primitive cell, 24.14 Å³ per atom, 5.42 g/cm³", "Neighbours: Li has 6 As at 2.84 Å [LiAs₆ octahedron]. Sn has 3 As at 2.73 Å and 3 Sn at 3.41 Å. As has 3 Sn at 2.73 Å and 3 Li at 2.84 Å. The shortest Li–Sn distance is 3.82 Å.", "The strongest bonds, judged by their lengths, form layers, and the shortest contact between those is Sn–Sn at 3.41 Å.", "Formation energy: −0.253 eV per atom, from bcc Li (space group Im-3m), grey Sn (space group Fd-3m) and grey As (space group R-3m).", "Magnetism: no moments survive from a start with parallel spins.", "Band gap (PBE): none, so it is a metal. The density of states at the Fermi level, averaged over about 0.1 eV, is 0.33 per eV per atom."]}, "run_times": {"this_calculation": ["The learned potential PET-MAD, first guess at the structure, which DFT may not use (5 atoms): 10 s on 4 vCPUs (Intel Xeon).", "PBE single point, 3 runs (5 atoms): from 4 s (100 k-points, spin-polarised) to 7 s (338 k-points, spin-polarised, light settings) on 4 vCPUs, summing to 15 s.", "PBE relaxation, 2 runs (5 atoms): 14 s (800 k-points, 7 steps) and 22 s (392 k-points, 8 steps) on 4 vCPUs.", "PBE single point with band energies (5 atoms, 400 k-points, bands at 213 k-points): 8 s on 4 vCPUs (AMD EPYC).", "Together these used 4.6 vCPU-minutes."]}}